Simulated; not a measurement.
{"formula": "CeP5", "space_group": "P2_1/m", "property": "band gap", "method": {"name": "HSE06, without phonons or spin–orbit coupling", "program": "dft", "known_error": "We have no test on such magnets, and in our tests on 44 magnetic insulators of 3d metals HSE06 missed the measured gap by 0.7 eV on average."}, "notes": ["Whether the gap is direct is judged in the zone of the magnetic cell, which is twice as large as the crystal's primitive cell and folds its bands.", "The remaining notes are on the crystal's structure and ground state.", "The measured crystal that matches it was made under high pressure, and may be only metastable at normal pressure.", "r²SCAN leaves the 4f electron of trivalent Ce at the Fermi level, which can make an insulator a metal. A partly filled 4f shell has several states in r²SCAN, and a calculation can end in one that is up to 0.1 eV per atom above the lowest.", "r²SCAN can choose the wrong magnetic order, or give one to a crystal that really has none."], "caution": "Some of these results are doubtful; see the notes after them.", "values": {"band_gap_eV": 0.4, "gap_type": "indirect", "least_direct_gap_eV": 0.66}, "structure": {"cell": {"a": 4.924, "b": 9.637, "c": 5.545, "beta": 105.11}, "sites": [["Ce", "2e", 0.0347, 0.25, 0.3712], ["P", "2e", 0.2895, 0.25, 0.9264], ["P", "4f", 0.2937, 0.5402, 0.3914], ["P", "4f", 0.3803, 0.5905, 0.0377]], "relaxed_in": "r²SCAN", "starting_structure": "a measured one from the Crystallography Open Database"}, "ground_state": {"method": "r²SCAN", "program": "dft", "energy_above_hull_meV_per_atom": 0, "band_gap_eV": 0.09, "magnetic_order": "antiferromagnetic", "kind_of_order_is_decided_in_this_method": false}, "notes_on_the_results": {"notes": ["HSE06's state is the lower of two that were found with the d or f orbitals filled differently, by 2 meV per atom.", "The remaining notes are on the crystal's structure and ground state.", "The magnetic order is undecided, since the lowest states are too close to rank with confidence."]}, "run_times": {"this_property": ["HSE06 single point with band energies, 5 runs (24 atoms, 20 k-points, spin-polarised): from 8.1 min to 25 min (both of those: bands at 5 k-points) on 32 vCPUs (AMD EPYC), summing to 75 min.", "PBEsol+U single point, 2 runs (24 atoms, 6 k-points, spin-polarised): 23 to 39 s each on 4 vCPUs (AMD EPYC).", "PBEsol+U search for the lowest filling of the orbitals (24 atoms, 6 k-points, spin-polarised, light settings): 51 s on 4 vCPUs (Intel Xeon).", "Together these used 40 vCPU-hours."]}}